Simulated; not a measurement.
{"material": "amorphous Sr₀.₆Hf₀.₄O₁.₄ on GaN", "family": "amorphous insulators on GaN and silicon carbide", "design": {"channel": "GaN", "host": "Sr", "guest": "Hf", "share": 0.4, "nitrogen": 0}, "what": "one periodic stack of amorphous Sr₀.₆Hf₀.₄O₁.₄ and GaN(0001), with two interfaces", "formula": "Ga120Hf18Sr27H18N120O72", "method": "Quenched from the melt with the learned potential PET-MAD, and partly relaxed in r²SCAN with the channel's inner planes held. The barriers use this stack's line-up, HSE06 edges for the channel, and dielectric-dependent PBE0 edges for the vibrating glass. The channel is two mirrored halves, whose backs are capped with hydrogen and face each other across a gap.", "check_against_measurements": {"summary": "Barriers for holes were compared with 18 photoemission values from three groups, mostly of simple oxides on GaN. A change of insulator within one group's values was 0.63 eV off, against 1.03 eV for predicting no change, but among the metal oxides alone it was hardly better than predicting no change. Barriers for electrons failed the same check (1.6 eV off, no better than no change), and oxynitrides, the interface's own dipole and the other properties are unchecked.", "properties": {"barrier for holes": {"bar": "missed, with an error in a change of 0.63 eV, where 0.5 was allowed and predicting no change gives 1.03", "least_change_taken_as_resolved": "0.65 eV"}}, "failed": {"barrier for electrons": "an error in a change of 1.63 eV, against a bar of 0.50 and 1.60 for predicting no change"}}, "known_limit": "Against 12 measured cases on GaN and SiC, ten of this method's conduction edges were within about 0.8 eV, as often high as low. MgO's was about 3 eV too low, and that of an oxide of Al and Ti 1.5 eV too high. So a change in the barrier for electrons between insulators was no better than predicting none.", "caveats": ["By our own rule, a cell is partly crystallised if its cations' strongest Bragg peak is over half a perfect crystal's. Glassy ones have 0.15 to 0.4 of it, and some lie between.", "The hybrid's gaps of these glasses can miss those of real films by about 2 eV either way. Silica's is 9.9 eV against a measured 8.9 (Afanas'ev and Stesmans, 2000), and MgO's barriers on GaN are 2.3 eV for holes and 0.1 for electrons, against a measured 1.2 and 2.8 (Supardan and colleagues, 2019)."], "quench_ps": 13.8, "partly_crystallised": false, "strongest_bragg_peak_of_the_cations": 0.275, "barriers_ev": {"electrons": 1.493, "holes": 0.923}, "r2scan_gap_at_one_k_point_ev": 2.331, "largest_force_left_ev_angstrom": 0.152, "structure_from_learned_potential": {"lattice_angstrom": [[9.567, 5.524, 0.0], [-9.567, 5.524, 0.0], [0.0, 0.0, 52.048]], "sites_fractional": [["Ga", 0.999, 0.4982, 0.5306], ["Ga", 0.1696, 0.8312, 0.539], ["Ga", 0.0053, 0.9989, 0.5375], ["Ga", 0.169, 0.3309, 0.5412], ["Ga", 0.3363, 0.6636, 0.5415], ["Ga", 0.3336, 0.1626, 0.5405], ["Ga", 0.5051, 0.4987, 0.5426], ["Ga", 0.6712, 0.8335, 0.5399], ["Ga", 0.5025, 0.9973, 0.5386], ["Ga", 0.6631, 0.3278, 0.5385], ["Ga", 0.8333, 0.6605, 0.5397], ["Ga", 0.8337, 0.1671, 0.5368], ["N", 0.1693, 0.6644, 0.5265], ["N", 0.3353, 0.9982, 0.5266], ["N", 0.1711, 0.1672, 0.5268], ["N", 0.3375, 0.4976, 0.5283], ["N", 0.5021, 0.8299, 0.5275], ["N", 0.4979, 0.3312, 0.5275], ["N", 0.6685, 0.6653, 0.5278], ["N", 0.8361, 0.9999, 0.5263], ["N", 0.6664, 0.1643, 0.5256], ["N", 0.83, 0.4939, 0.5253], ["N", 0.0007, 0.8277, 0.5268], ["N", 0.0032, 0.3324, 0.5261], ["Ga", 0.1701, 0.6691, 0.4885], ["Ga", 0.334, 0.0008, 0.4894], ["Ga", 0.1681, 0.1674, 0.4895], ["Ga", 0.3346, 0.4997, 0.4906], ["Ga", 0.5004, 0.8327, 0.4898], ["Ga", 0.4986, 0.3334, 0.4899], ["Ga", 0.6658, 0.6659, 0.49], ["Ga", 0.8331, 0.9989, 0.489], ["Ga", 0.666, 0.1663, 0.4887], ["Ga", 0.8306, 0.4994, 0.4879], ["Ga", 1.0, 0.8322, 0.4894], ["Ga", 0.0011, 0.3311, 0.4882], ["N", 0.0, 0.5, 0.4769], ["N", 0.1667, 0.8333, 0.4769], ["N", 0.0, 0.0, 0.4769], ["N", 0.1667, 0.3333, 0.4769], ["N", 0.3333, 0.6667, 0.4769], ["N", 0.3333, 0.1667, 0.4769], ["N", 0.5, 0.5, 0.4769], ["N", 0.6667, 0.8333, 0.4769], ["N", 0.5, 0.0, 0.4769], ["N", 0.6667, 0.3333, 0.4769], ["N", 0.8333, 0.6667, 0.4769], ["N", 0.8333, 0.1667, 0.4769], ["Ga", 0.0, 0.5, 0.4393], ["Ga", 0.1667, 0.8333, 0.4393], ["Ga", 0.0, 0.0, 0.4393], ["Ga", 0.1667, 0.3333, 0.4393], ["Ga", 0.3333, 0.6667, 0.4393], ["Ga", 0.3333, 0.1667, 0.4393], ["Ga", 0.5, 0.5, 0.4393], ["Ga", 0.6667, 0.8333, 0.4393], ["Ga", 0.5, 0.0, 0.4393], ["Ga", 0.6667, 0.3333, 0.4393], ["Ga", 0.8333, 0.6667, 0.4393], ["Ga", 0.8333, 0.1667, 0.4393], ["N", 0.1667, 0.6667, 0.427], ["N", 0.3333, 1.0, 0.427], ["N", 0.1667, 0.1667, 0.427], ["N", 0.3333, 0.5, 0.427], ["N", 0.5, 0.8333, 0.427], ["N", 0.5, 0.3333, 0.427], ["N", 0.6667, 0.6667, 0.427], ["N", 0.8333, 1.0, 0.427], ["N", 0.6667, 0.1667, 0.427], ["N", 0.8333, 0.5, 0.427], ["N", 0.0, 0.8333, 0.427], ["N", 1.0, 0.3333, 0.427], ["Ga", 0.1667, 0.6667, 0.3894], ["Ga", 0.3333, 1.0, 0.3894], ["Ga", 0.1667, 0.1667, 0.3894], ["Ga", 0.3333, 0.5, 0.3894], ["Ga", 0.5, 0.8333, 0.3894], ["Ga", 0.5, 0.3333, 0.3894], ["Ga", 0.6667, 0.6667, 0.3894], ["Ga", 0.8333, 1.0, 0.3894], ["Ga", 0.6667, 0.1667, 0.3894], ["Ga", 0.8333, 0.5, 0.3894], ["Ga", 0.0, 0.8333, 0.3894], ["Ga", 1.0, 0.3333, 0.3894], ["N", 0.0, 0.5, 0.3771], ["N", 0.1667, 0.8333, 0.3771], ["N", 0.0, 0.0, 0.3771], ["N", 0.1667, 0.3333, 0.3771], ["N", 0.3333, 0.6667, 0.3771], ["N", 0.3333, 0.1667, 0.3771], ["N", 0.5, 0.5, 0.3771], ["N", 0.6667, 0.8333, 0.3771], ["N", 0.5, 0.0, 0.3771], ["N", 0.6667, 0.3333, 0.3771], ["N", 0.8333, 0.6667, 0.3771], ["N", 0.8333, 0.1667, 0.3771], ["Ga", 0.0, 0.5, 0.3395], ["Ga", 0.1667, 0.8333, 0.3395], ["Ga", 0.0, 0.0, 0.3395], ["Ga", 0.1667, 0.3333, 0.3395], ["Ga", 0.3333, 0.6667, 0.3395], ["Ga", 0.3333, 0.1667, 0.3395], ["Ga", 0.5, 0.5, 0.3395], ["Ga", 0.6667, 0.8333, 0.3395], ["Ga", 0.5, 0.0, 0.3395], ["Ga", 0.6667, 0.3333, 0.3395], ["Ga", 0.8333, 0.6667, 0.3395], ["Ga", 0.8333, 0.1667, 0.3395], ["N", 0.1667, 0.6667, 0.3272], ["N", 0.3333, 1.0, 0.3272], ["N", 0.1667, 0.1667, 0.3272], ["N", 0.3333, 0.5, 0.3272], ["N", 0.5, 0.8333, 0.3272], ["N", 0.5, 0.3333, 0.3272], ["N", 0.6667, 0.6667, 0.3272], ["N", 0.8333, 1.0, 0.3272], ["N", 0.6667, 0.1667, 0.3272], ["N", 0.8333, 0.5, 0.3272], ["N", 0.0, 0.8333, 0.3272], ["N", 1.0, 0.3333, 0.3272], ["H", 0.3333, 1.0, 0.3076], ["H", 0.1667, 0.1667, 0.3076], ["H", 0.3333, 0.5, 0.3076], ["H", 0.5, 0.8333, 0.3076], ["H", 0.6667, 0.6667, 0.3076], ["H", 0.6667, 0.1667, 0.3076], ["H", 0.8333, 0.5, 0.3076], ["H", 0.0, 0.8333, 0.3076], ["H", 1.0, 0.3333, 0.3076], ["Ga", 0.9968, 0.4974, 0.0019], ["Ga", 0.1675, 0.8414, 0.0032], ["Ga", 0.9948, 0.9996, 0.9991], ["Ga", 0.1669, 0.3362, 0.0079], ["Ga", 0.3225, 0.6725, 0.9994], ["Ga", 0.3345, 0.1668, 0.9976], ["Ga", 0.4926, 0.4994, 0.9956], ["Ga", 0.6596, 0.8308, 0.9974], ["Ga", 0.4965, 0.0019, 0.0012], ["Ga", 0.6663, 0.3368, 0.0009], ["Ga", 0.847, 0.6675, 0.9964], ["Ga", 0.8251, 0.1597, 0.0008], ["N", 0.1585, 0.6672, 0.0138], ["N", 0.3347, 0.0072, 0.0138], ["N", 0.1678, 0.168, 0.0117], ["N", 0.3324, 0.5075, 0.0119], ["N", 0.495, 0.8317, 0.012], ["N", 0.4963, 0.3365, 0.0108], ["N", 0.6686, 0.6644, 0.008], ["N", 0.8256, 0.9949, 0.0121], ["N", 0.6643, 0.1687, 0.0131], ["N", 0.8333, 0.5017, 0.0131], ["N", 0.9975, 0.8372, 0.0127], ["N", 0.9948, 0.328, 0.013], ["Ga", 0.1662, 0.6668, 0.0506], ["Ga", 0.3343, 0.0017, 0.0505], ["Ga", 0.1671, 0.1639, 0.0502], ["Ga", 0.3367, 0.5038, 0.0502], ["Ga", 0.5002, 0.8333, 0.0495], ["Ga", 0.499, 0.3338, 0.0488], ["Ga", 0.6678, 0.6664, 0.0477], ["Ga", 0.8318, 0.9985, 0.0495], ["Ga", 0.6661, 0.1671, 0.0502], ["Ga", 0.833, 0.5012, 0.0501], ["Ga", 0.9984, 0.8328, 0.0498], ["Ga", 0.9973, 0.3324, 0.0511], ["N", 0.0, 0.5, 0.0622], ["N", 0.1667, 0.8333, 0.0622], ["N", 0.0, 0.0, 0.0622], ["N", 0.1667, 0.3333, 0.0622], ["N", 0.3333, 0.6667, 0.0622], ["N", 0.3333, 0.1667, 0.0622], ["N", 0.5, 0.5, 0.0622], ["N", 0.6667, 0.8333, 0.0622], ["N", 0.5, 0.0, 0.0622], ["N", 0.6667, 0.3333, 0.0622], ["N", 0.8333, 0.6667, 0.0622], ["N", 0.8333, 0.1667, 0.0622], ["Ga", 0.0, 0.5, 0.0998], ["Ga", 0.1667, 0.8333, 0.0998], ["Ga", 0.0, 0.0, 0.0998], ["Ga", 0.1667, 0.3333, 0.0998], ["Ga", 0.3333, 0.6667, 0.0998], ["Ga", 0.3333, 0.1667, 0.0998], ["Ga", 0.5, 0.5, 0.0998], ["Ga", 0.6667, 0.8333, 0.0998], ["Ga", 0.5, 0.0, 0.0998], ["Ga", 0.6667, 0.3333, 0.0998], ["Ga", 0.8333, 0.6667, 0.0998], ["Ga", 0.8333, 0.1667, 0.0998], ["N", 0.1667, 0.6667, 0.1121], ["N", 0.3333, 1.0, 0.1121], ["N", 0.1667, 0.1667, 0.1121], ["N", 0.3333, 0.5, 0.1121], ["N", 0.5, 0.8333, 0.1121], ["N", 0.5, 0.3333, 0.1121], ["N", 0.6667, 0.6667, 0.1121], ["N", 0.8333, 1.0, 0.1121], ["N", 0.6667, 0.1667, 0.1121], ["N", 0.8333, 0.5, 0.1121], ["N", 0.0, 0.8333, 0.1121], ["N", 1.0, 0.3333, 0.1121], ["Ga", 0.1667, 0.6667, 0.1497], ["Ga", 0.3333, 1.0, 0.1497], ["Ga", 0.1667, 0.1667, 0.1497], ["Ga", 0.3333, 0.5, 0.1497], ["Ga", 0.5, 0.8333, 0.1497], ["Ga", 0.5, 0.3333, 0.1497], ["Ga", 0.6667, 0.6667, 0.1497], ["Ga", 0.8333, 1.0, 0.1497], ["Ga", 0.6667, 0.1667, 0.1497], ["Ga", 0.8333, 0.5, 0.1497], ["Ga", 0.0, 0.8333, 0.1497], ["Ga", 1.0, 0.3333, 0.1497], ["N", 0.0, 0.5, 0.162], ["N", 0.1667, 0.8333, 0.162], ["N", 0.0, 0.0, 0.162], ["N", 0.1667, 0.3333, 0.162], ["N", 0.3333, 0.6667, 0.162], ["N", 0.3333, 0.1667, 0.162], ["N", 0.5, 0.5, 0.162], ["N", 0.6667, 0.8333, 0.162], ["N", 0.5, 0.0, 0.162], ["N", 0.6667, 0.3333, 0.162], ["N", 0.8333, 0.6667, 0.162], ["N", 0.8333, 0.1667, 0.162], ["Ga", 0.0, 0.5, 0.1996], ["Ga", 0.1667, 0.8333, 0.1996], ["Ga", 0.0, 0.0, 0.1996], ["Ga", 0.1667, 0.3333, 0.1996], ["Ga", 0.3333, 0.6667, 0.1996], ["Ga", 0.3333, 0.1667, 0.1996], ["Ga", 0.5, 0.5, 0.1996], ["Ga", 0.6667, 0.8333, 0.1996], ["Ga", 0.5, 0.0, 0.1996], ["Ga", 0.6667, 0.3333, 0.1996], ["Ga", 0.8333, 0.6667, 0.1996], ["Ga", 0.8333, 0.1667, 0.1996], ["N", 0.1667, 0.6667, 0.2119], ["N", 0.3333, 1.0, 0.2119], ["N", 0.1667, 0.1667, 0.2119], ["N", 0.3333, 0.5, 0.2119], ["N", 0.5, 0.8333, 0.2119], ["N", 0.5, 0.3333, 0.2119], ["N", 0.6667, 0.6667, 0.2119], ["N", 0.8333, 1.0, 0.2119], ["N", 0.6667, 0.1667, 0.2119], ["N", 0.8333, 0.5, 0.2119], ["N", 0.0, 0.8333, 0.2119], ["N", 1.0, 0.3333, 0.2119], ["H", 0.3333, 1.0, 0.2315], ["H", 0.1667, 0.1667, 0.2315], ["H", 0.3333, 0.5, 0.2315], ["H", 0.5, 0.8333, 0.2315], ["H", 0.6667, 0.6667, 0.2315], ["H", 0.6667, 0.1667, 0.2315], ["H", 0.8333, 0.5, 0.2315], ["H", 0.0, 0.8333, 0.2315], ["H", 1.0, 0.3333, 0.2315], ["O", 0.4115, 0.7018, 0.8658], ["Sr", 0.991, 0.8106, 0.5998], ["Sr", 0.2078, 0.0807, 0.8728], ["Sr", 0.2758, 0.7932, 0.8837], ["Sr", 0.085, 0.922, 0.6632], ["O", 0.6579, 0.3161, 0.5734], ["O", 0.7264, 0.2094, 0.7929], ["O", 0.0487, 0.0805, 0.9056], ["Sr", 0.8717, 0.461, 0.7183], ["O", 0.0843, 0.8592, 0.8436], ["O", 0.0045, 0.9978, 0.5724], ["Hf", 0.2525, 0.7871, 0.7112], ["O", 0.4613, 0.9208, 0.9193], ["O", 0.6591, 0.1887, 0.9262], ["Sr", 0.667, 0.5946, 0.6604], ["Hf", 0.103, 0.6783, 0.9489], ["Hf", 0.7933, 0.5402, 0.8847], ["O", 0.9151, 0.963, 0.6235], ["O", 0.3026, 0.6869, 0.6865], ["Sr", 0.5441, 0.482, 0.8311], ["O", 0.7756, 0.0745, 0.7495], ["O", 0.4276, 0.0321, 0.8648], ["O", 0.7497, 0.9634, 0.9137], ["O", 0.275, 0.6728, 0.9655], ["O", 0.9026, 0.1001, 0.8069], ["Hf", 0.6981, 0.4815, 0.601], ["O", 0.7784, 0.3571, 0.6164], ["O", 0.0013, 0.4756, 0.9664], ["O", 0.6096, 0.3995, 0.7946], ["O", 0.8143, 0.6365, 0.6256], ["O", 0.2065, 0.7025, 0.8253], ["Sr", 0.7089, 0.0777, 0.8328], ["O", 0.327, 0.1408, 0.5765], ["Hf", 0.8945, 0.201, 0.7762], ["O", 0.1981, 0.8617, 0.9685], ["O", 0.9309, 0.6512, 0.7985], ["O", 0.5462, 0.411, 0.6284], ["O", 0.7995, 0.6237, 0.8508], ["Sr", 0.4198, 0.6545, 0.9369], ["Sr", 0.159, 0.4829, 0.7469], ["Hf", 0.833, 0.3329, 0.9457], ["O", 0.601, 0.7881, 0.6462], ["Sr", 0.4338, 0.898, 0.6566], ["Hf", 0.0329, 0.4483, 0.896], ["Hf", 0.6767, 0.1741, 0.5967], ["O", 0.5297, 0.4984, 0.5781], ["O", 0.107, 0.2871, 0.7709], ["O", 0.802, 0.156, 0.9652], ["Sr", 0.1389, 0.7824, 0.771], ["O", 0.6169, 0.7413, 0.8307], ["O", 0.6309, 0.8374, 0.962], ["Sr", 0.5372, 0.3633, 0.9363], ["Sr", 0.5257, 0.9997, 0.7687], ["O", 0.8985, 0.9651, 0.6778], ["O", 0.7256, 0.4525, 0.6856], ["Hf", 0.3383, 0.9905, 0.5946], ["O", 0.6971, 0.8539, 0.5757], ["O", 0.9235, 0.6796, 0.9633], ["O", 0.4933, 0.0107, 0.9659], ["O", 0.8356, 0.6203, 0.5734], ["Hf", 0.7714, 0.9676, 0.6503], ["Sr", 0.3194, 0.9778, 0.8235], ["Hf", 0.9018, 0.1192, 0.8902], ["Sr", 0.6537, 0.7791, 0.877], ["O", 0.9942, 0.0191, 0.9651], ["O", 0.35, 0.5184, 0.8135], ["O", 0.1637, 0.835, 0.9217], ["O", 0.1864, 0.589, 0.9165], ["O", 0.0631, 0.688, 0.7249], ["O", 0.856, 0.9919, 0.8607], ["Sr", 0.1858, 0.4647, 0.6704], ["Sr", 0.3228, 0.3223, 0.6035], ["O", 0.8961, 0.4335, 0.8268], ["O", 0.5115, 0.012, 0.5741], ["O", 0.2153, 0.9185, 0.6259], ["O", 0.6188, 0.3563, 0.8823], ["O", 0.6954, 0.3628, 0.9662], ["Sr", 0.8747, 0.8666, 0.8239], ["Sr", 0.1182, 0.4951, 0.5962], ["O", 0.8288, 0.1699, 0.5724], ["O", 0.4428, 0.4806, 0.9612], ["O", 0.3336, 0.1583, 0.9618], ["O", 0.2827, 0.2143, 0.831], ["Hf", 0.4175, 0.7084, 0.8276], ["O", 0.3088, 0.0229, 0.7784], ["Sr", 0.8637, 0.1155, 0.7075], ["O", 0.0533, 0.3153, 0.8727], ["Hf", 0.6425, 0.0012, 0.9416], ["O", 0.7409, 0.1624, 0.8771], ["O", 0.0294, 0.367, 0.7073], ["O", 0.3384, 0.7949, 0.7448], ["Hf", 0.5669, 0.1561, 0.8902], ["O", 0.9599, 0.2838, 0.9213], ["Hf", 0.3394, 0.9965, 0.9411], ["Sr", 0.1292, 0.3192, 0.8275], ["O", 0.0046, 0.5848, 0.8732], ["O", 0.7267, 0.6425, 0.9052], ["O", 0.1884, 0.8316, 0.574], ["Hf", 0.8599, 0.0197, 0.5905], ["O", 0.2836, 0.9408, 0.688], ["O", 0.8814, 0.4778, 0.9162], ["O", 0.3884, 0.1372, 0.9117], ["O", 0.2615, 0.4853, 0.6276], ["Hf", 0.8013, 0.4236, 0.7947], ["Sr", 0.8969, 0.8487, 0.9332], ["Sr", 0.1373, 0.2157, 0.9434], ["O", 0.4886, 0.899, 0.8107], ["Hf", 0.0097, 0.6513, 0.8348], ["O", 0.3271, 0.6586, 0.576], ["Sr", 0.33, 0.2463, 0.7857], ["Sr", 0.5032, 0.6771, 0.6034], ["O", 0.6939, 0.0683, 0.6717], ["Sr", 0.651, 0.2703, 0.6564], ["O", 0.9267, 0.4141, 0.7652], ["O", 0.5073, 0.0863, 0.621], ["O", 0.1485, 0.3251, 0.5756], ["O", 0.7606, 0.0775, 0.6185]]}, "structure_after_r2scan": {"lattice_angstrom": [[9.567, 5.524, 0.0], [-9.567, 5.524, 0.0], [0.0, 0.0, 52.048]], "sites_fractional": [["Ga", 0.9985, 0.4994, 0.5306], ["Ga", 0.1689, 0.8321, 0.5399], ["Ga", 0.005, 0.0002, 0.5378], ["Ga", 0.1675, 0.3318, 0.5409], ["Ga", 0.3377, 0.6654, 0.5412], ["Ga", 0.3338, 0.1652, 0.54], ["Ga", 0.5038, 0.4998, 0.5423], ["Ga", 0.6714, 0.8357, 0.5402], ["Ga", 0.5016, 0.999, 0.5391], ["Ga", 0.6629, 0.3293, 0.5382], ["Ga", 0.8329, 0.6612, 0.5401], ["Ga", 0.8325, 0.1689, 0.5369], ["N", 0.1695, 0.6661, 0.5269], ["N", 0.3341, 0.9989, 0.5269], ["N", 0.1702, 0.1681, 0.5267], ["N", 0.3367, 0.4984, 0.528], ["N", 0.503, 0.8327, 0.5275], ["N", 0.4982, 0.3331, 0.5272], ["N", 0.6684, 0.6671, 0.528], ["N", 0.8361, 0.0018, 0.5265], ["N", 0.6652, 0.1652, 0.5256], ["N", 0.8297, 0.4955, 0.5254], ["N", 0.0006, 0.8289, 0.5272], ["N", 0.002, 0.3333, 0.5259], ["Ga", 0.1702, 0.6696, 0.4887], ["Ga", 0.3338, 0.0007, 0.4896], ["Ga", 0.1679, 0.1674, 0.4895], ["Ga", 0.3345, 0.4997, 0.4905], ["Ga", 0.5008, 0.8333, 0.4899], ["Ga", 0.4986, 0.3337, 0.4898], ["Ga", 0.666, 0.6664, 0.4902], ["Ga", 0.8331, 0.9991, 0.4892], ["Ga", 0.6657, 0.1662, 0.4888], ["Ga", 0.8304, 0.4996, 0.488], ["Ga", 0.0, 0.8324, 0.4897], ["Ga", 0.001, 0.3312, 0.4882], ["N", 0.0, 0.5, 0.4769], ["N", 0.1667, 0.8333, 0.4769], ["N", 0.0, 0.0, 0.4769], ["N", 0.1667, 0.3333, 0.4769], ["N", 0.3333, 0.6667, 0.4769], ["N", 0.3333, 0.1667, 0.4769], ["N", 0.5, 0.5, 0.4769], ["N", 0.6667, 0.8333, 0.4769], ["N", 0.5, 0.0, 0.4769], ["N", 0.6667, 0.3333, 0.4769], ["N", 0.8333, 0.6667, 0.4769], ["N", 0.8333, 0.1667, 0.4769], ["Ga", 0.0, 0.5, 0.4393], ["Ga", 0.1667, 0.8333, 0.4393], ["Ga", 0.0, 0.0, 0.4393], ["Ga", 0.1667, 0.3333, 0.4393], ["Ga", 0.3333, 0.6667, 0.4393], ["Ga", 0.3333, 0.1667, 0.4393], ["Ga", 0.5, 0.5, 0.4393], ["Ga", 0.6667, 0.8333, 0.4393], ["Ga", 0.5, 0.0, 0.4393], ["Ga", 0.6667, 0.3333, 0.4393], ["Ga", 0.8333, 0.6667, 0.4393], ["Ga", 0.8333, 0.1667, 0.4393], ["N", 0.1667, 0.6667, 0.427], ["N", 0.3333, 1.0, 0.427], ["N", 0.1667, 0.1667, 0.427], ["N", 0.3333, 0.5, 0.427], ["N", 0.5, 0.8333, 0.427], ["N", 0.5, 0.3333, 0.427], ["N", 0.6667, 0.6667, 0.427], ["N", 0.8333, 1.0, 0.427], ["N", 0.6667, 0.1667, 0.427], ["N", 0.8333, 0.5, 0.427], ["N", 0.0, 0.8333, 0.427], ["N", 1.0, 0.3333, 0.427], ["Ga", 0.1667, 0.6667, 0.3894], ["Ga", 0.3333, 1.0, 0.3894], ["Ga", 0.1667, 0.1667, 0.3894], ["Ga", 0.3333, 0.5, 0.3894], ["Ga", 0.5, 0.8333, 0.3894], ["Ga", 0.5, 0.3333, 0.3894], ["Ga", 0.6667, 0.6667, 0.3894], ["Ga", 0.8333, 1.0, 0.3894], ["Ga", 0.6667, 0.1667, 0.3894], ["Ga", 0.8333, 0.5, 0.3894], ["Ga", 0.0, 0.8333, 0.3894], ["Ga", 1.0, 0.3333, 0.3894], ["N", 0.0, 0.5, 0.3771], ["N", 0.1667, 0.8333, 0.3771], ["N", 0.0, 0.0, 0.3771], ["N", 0.1667, 0.3333, 0.3771], ["N", 0.3333, 0.6667, 0.3771], ["N", 0.3333, 0.1667, 0.3771], ["N", 0.5, 0.5, 0.3771], ["N", 0.6667, 0.8333, 0.3771], ["N", 0.5, 0.0, 0.3771], ["N", 0.6667, 0.3333, 0.3771], ["N", 0.8333, 0.6667, 0.3771], ["N", 0.8333, 0.1667, 0.3771], ["Ga", 0.0, 0.5, 0.3395], ["Ga", 0.1667, 0.8333, 0.3395], ["Ga", 0.0, 0.0, 0.3395], ["Ga", 0.1667, 0.3333, 0.3395], ["Ga", 0.3333, 0.6667, 0.3395], ["Ga", 0.3333, 0.1667, 0.3395], ["Ga", 0.5, 0.5, 0.3395], ["Ga", 0.6667, 0.8333, 0.3395], ["Ga", 0.5, 0.0, 0.3395], ["Ga", 0.6667, 0.3333, 0.3395], ["Ga", 0.8333, 0.6667, 0.3395], ["Ga", 0.8333, 0.1667, 0.3395], ["N", 0.1667, 0.6667, 0.3272], ["N", 0.3333, 1.0, 0.3272], ["N", 0.1667, 0.1667, 0.3272], ["N", 0.3333, 0.5, 0.3272], ["N", 0.5, 0.8333, 0.3272], ["N", 0.5, 0.3333, 0.3272], ["N", 0.6667, 0.6667, 0.3272], ["N", 0.8333, 1.0, 0.3272], ["N", 0.6667, 0.1667, 0.3272], ["N", 0.8333, 0.5, 0.3272], ["N", 0.0, 0.8333, 0.3272], ["N", 1.0, 0.3333, 0.3272], ["H", 0.3333, 1.0, 0.3076], ["H", 0.1667, 0.1667, 0.3076], ["H", 0.3333, 0.5, 0.3076], ["H", 0.5, 0.8333, 0.3076], ["H", 0.6667, 0.6667, 0.3076], ["H", 0.6667, 0.1667, 0.3076], ["H", 0.8333, 0.5, 0.3076], ["H", 0.0, 0.8333, 0.3076], ["H", 1.0, 0.3333, 0.3076], ["Ga", 0.9988, 0.4982, 0.0021], ["Ga", 0.1688, 0.8412, 0.0027], ["Ga", 0.9964, 0.0001, 0.999], ["Ga", 0.1682, 0.3366, 0.0079], ["Ga", 0.3244, 0.6725, 0.9991], ["Ga", 0.336, 0.1664, 0.9978], ["Ga", 0.4943, 0.499, 0.9958], ["Ga", 0.6612, 0.8316, 0.9974], ["Ga", 0.498, 0.0017, 0.0007], ["Ga", 0.6684, 0.3374, 0.0008], ["Ga", 0.8496, 0.6676, 0.9963], ["Ga", 0.8269, 0.1604, 0.0008], ["N", 0.161, 0.668, 0.0137], ["N", 0.3363, 0.0067, 0.0136], ["N", 0.1693, 0.1684, 0.0118], ["N", 0.3341, 0.5077, 0.0119], ["N", 0.4965, 0.8323, 0.0119], ["N", 0.4981, 0.3364, 0.0109], ["N", 0.6704, 0.6651, 0.008], ["N", 0.8274, 0.9954, 0.0121], ["N", 0.6654, 0.1685, 0.013], ["N", 0.8352, 0.5021, 0.0132], ["N", 0.9997, 0.8377, 0.0126], ["N", 0.9961, 0.3282, 0.0132], ["Ga", 0.1665, 0.6672, 0.0505], ["Ga", 0.3345, 0.0015, 0.0503], ["Ga", 0.1673, 0.164, 0.0501], ["Ga", 0.337, 0.5042, 0.0501], ["Ga", 0.5002, 0.8335, 0.0493], ["Ga", 0.4993, 0.3338, 0.0488], ["Ga", 0.6683, 0.6666, 0.0475], ["Ga", 0.8319, 0.9984, 0.0494], ["Ga", 0.6659, 0.1669, 0.05], ["Ga", 0.8332, 0.5013, 0.05], ["Ga", 0.9987, 0.8329, 0.0496], ["Ga", 0.9973, 0.3324, 0.051], ["N", 0.0, 0.5, 0.0622], ["N", 0.1667, 0.8333, 0.0622], ["N", 0.0, 0.0, 0.0622], ["N", 0.1667, 0.3333, 0.0622], ["N", 0.3333, 0.6667, 0.0622], ["N", 0.3333, 0.1667, 0.0622], ["N", 0.5, 0.5, 0.0622], ["N", 0.6667, 0.8333, 0.0622], ["N", 0.5, 0.0, 0.0622], ["N", 0.6667, 0.3333, 0.0622], ["N", 0.8333, 0.6667, 0.0622], ["N", 0.8333, 0.1667, 0.0622], ["Ga", 0.0, 0.5, 0.0998], ["Ga", 0.1667, 0.8333, 0.0998], ["Ga", 0.0, 0.0, 0.0998], ["Ga", 0.1667, 0.3333, 0.0998], ["Ga", 0.3333, 0.6667, 0.0998], ["Ga", 0.3333, 0.1667, 0.0998], ["Ga", 0.5, 0.5, 0.0998], ["Ga", 0.6667, 0.8333, 0.0998], ["Ga", 0.5, 0.0, 0.0998], ["Ga", 0.6667, 0.3333, 0.0998], ["Ga", 0.8333, 0.6667, 0.0998], ["Ga", 0.8333, 0.1667, 0.0998], ["N", 0.1667, 0.6667, 0.1121], ["N", 0.3333, 1.0, 0.1121], ["N", 0.1667, 0.1667, 0.1121], ["N", 0.3333, 0.5, 0.1121], ["N", 0.5, 0.8333, 0.1121], ["N", 0.5, 0.3333, 0.1121], ["N", 0.6667, 0.6667, 0.1121], ["N", 0.8333, 1.0, 0.1121], ["N", 0.6667, 0.1667, 0.1121], ["N", 0.8333, 0.5, 0.1121], ["N", 0.0, 0.8333, 0.1121], ["N", 1.0, 0.3333, 0.1121], ["Ga", 0.1667, 0.6667, 0.1497], ["Ga", 0.3333, 1.0, 0.1497], ["Ga", 0.1667, 0.1667, 0.1497], ["Ga", 0.3333, 0.5, 0.1497], ["Ga", 0.5, 0.8333, 0.1497], ["Ga", 0.5, 0.3333, 0.1497], ["Ga", 0.6667, 0.6667, 0.1497], ["Ga", 0.8333, 1.0, 0.1497], ["Ga", 0.6667, 0.1667, 0.1497], ["Ga", 0.8333, 0.5, 0.1497], ["Ga", 0.0, 0.8333, 0.1497], ["Ga", 1.0, 0.3333, 0.1497], ["N", 0.0, 0.5, 0.162], ["N", 0.1667, 0.8333, 0.162], ["N", 0.0, 0.0, 0.162], ["N", 0.1667, 0.3333, 0.162], ["N", 0.3333, 0.6667, 0.162], ["N", 0.3333, 0.1667, 0.162], ["N", 0.5, 0.5, 0.162], ["N", 0.6667, 0.8333, 0.162], ["N", 0.5, 0.0, 0.162], ["N", 0.6667, 0.3333, 0.162], ["N", 0.8333, 0.6667, 0.162], ["N", 0.8333, 0.1667, 0.162], ["Ga", 0.0, 0.5, 0.1996], ["Ga", 0.1667, 0.8333, 0.1996], ["Ga", 0.0, 0.0, 0.1996], ["Ga", 0.1667, 0.3333, 0.1996], ["Ga", 0.3333, 0.6667, 0.1996], ["Ga", 0.3333, 0.1667, 0.1996], ["Ga", 0.5, 0.5, 0.1996], ["Ga", 0.6667, 0.8333, 0.1996], ["Ga", 0.5, 0.0, 0.1996], ["Ga", 0.6667, 0.3333, 0.1996], ["Ga", 0.8333, 0.6667, 0.1996], ["Ga", 0.8333, 0.1667, 0.1996], ["N", 0.1667, 0.6667, 0.2119], ["N", 0.3333, 1.0, 0.2119], ["N", 0.1667, 0.1667, 0.2119], ["N", 0.3333, 0.5, 0.2119], ["N", 0.5, 0.8333, 0.2119], ["N", 0.5, 0.3333, 0.2119], ["N", 0.6667, 0.6667, 0.2119], ["N", 0.8333, 1.0, 0.2119], ["N", 0.6667, 0.1667, 0.2119], ["N", 0.8333, 0.5, 0.2119], ["N", 0.0, 0.8333, 0.2119], ["N", 1.0, 0.3333, 0.2119], ["H", 0.3333, 1.0, 0.2315], ["H", 0.1667, 0.1667, 0.2315], ["H", 0.3333, 0.5, 0.2315], ["H", 0.5, 0.8333, 0.2315], ["H", 0.6667, 0.6667, 0.2315], ["H", 0.6667, 0.1667, 0.2315], ["H", 0.8333, 0.5, 0.2315], ["H", 0.0, 0.8333, 0.2315], ["H", 1.0, 0.3333, 0.2315], ["O", 0.427, 0.7038, 0.8677], ["Sr", 0.9828, 0.8135, 0.6012], ["Sr", 0.2125, 0.0853, 0.8716], ["Sr", 0.2812, 0.7918, 0.8827], ["Sr", 0.1, 0.9644, 0.6649], ["O", 0.6564, 0.3199, 0.5731], ["O", 0.7349, 0.2199, 0.7938], ["O", 0.0562, 0.0828, 0.9057], ["Sr", 0.8701, 0.5075, 0.7149], ["O", 0.091, 0.8602, 0.844], ["O", 0.0027, 0.0015, 0.5728], ["Hf", 0.2435, 0.8168, 0.7079], ["O", 0.4731, 0.9367, 0.9176], ["O", 0.6696, 0.1947, 0.9262], ["Sr", 0.6426, 0.5963, 0.6595], ["Hf", 0.1069, 0.6754, 0.9485], ["Hf", 0.8016, 0.5381, 0.8856], ["O", 0.9148, 0.9732, 0.6238], ["O", 0.2786, 0.7088, 0.6826], ["Sr", 0.546, 0.4809, 0.8336], ["O", 0.7648, 0.0752, 0.7486], ["O", 0.4272, 0.033, 0.8643], ["O", 0.7586, 0.9649, 0.9142], ["O", 0.2805, 0.6712, 0.9651], ["O", 0.8877, 0.0722, 0.804], ["Hf", 0.6848, 0.4824, 0.6007], ["O", 0.7606, 0.3593, 0.6177], ["O", 0.008, 0.4759, 0.9671], ["O", 0.6187, 0.4117, 0.796], ["O", 0.7874, 0.6425, 0.6244], ["O", 0.2234, 0.706, 0.8323], ["Sr", 0.7072, 0.0606, 0.8326], ["O", 0.3269, 0.1498, 0.5759], ["Hf", 0.881, 0.1883, 0.7769], ["O", 0.2021, 0.8586, 0.9683], ["O", 0.9445, 0.6698, 0.7991], ["O", 0.5292, 0.4074, 0.6282], ["O", 0.8049, 0.6127, 0.8509], ["Sr", 0.4285, 0.6546, 0.9365], ["Sr", 0.1382, 0.5011, 0.7484], ["Hf", 0.8398, 0.336, 0.9459], ["O", 0.6083, 0.8064, 0.6479], ["Sr", 0.4436, 0.9111, 0.6561], ["Hf", 0.0428, 0.45, 0.8965], ["Hf", 0.673, 0.1801, 0.5969], ["O", 0.5233, 0.4995, 0.5779], ["O", 0.0899, 0.3084, 0.7733], ["O", 0.8078, 0.158, 0.9654], ["Sr", 0.1093, 0.8214, 0.7647], ["O", 0.6258, 0.7471, 0.8319], ["O", 0.6337, 0.8403, 0.9622], ["Sr", 0.5428, 0.3628, 0.9358], ["Sr", 0.5116, 0.9913, 0.7676], ["O", 0.9238, 0.0261, 0.6773], ["O", 0.696, 0.4575, 0.6857], ["Hf", 0.3329, 0.9996, 0.5947], ["O", 0.6971, 0.86, 0.576], ["O", 0.9284, 0.6795, 0.9637], ["O", 0.497, 0.0096, 0.9655], ["O", 0.834, 0.6207, 0.5737], ["Hf", 0.7785, 0.9903, 0.6506], ["Sr", 0.3211, 0.9724, 0.8229], ["Hf", 0.9092, 0.1206, 0.89], ["Sr", 0.6662, 0.7826, 0.8779], ["O", 0.9998, 0.0199, 0.965], ["O", 0.3579, 0.5229, 0.8145], ["O", 0.169, 0.8332, 0.9214], ["O", 0.1984, 0.5902, 0.9162], ["O", 0.0486, 0.7575, 0.7149], ["O", 0.8696, 0.9949, 0.8606], ["Sr", 0.1704, 0.4812, 0.6694], ["Sr", 0.31, 0.322, 0.6039], ["O", 0.9366, 0.4474, 0.822], ["O", 0.5072, 0.0168, 0.5743], ["O", 0.2086, 0.9455, 0.6257], ["O", 0.6302, 0.3531, 0.8843], ["O", 0.7004, 0.3642, 0.9664], ["Sr", 0.8783, 0.8581, 0.8241], ["Sr", 0.1209, 0.5053, 0.5948], ["O", 0.8254, 0.1751, 0.5723], ["O", 0.4456, 0.4787, 0.9613], ["O", 0.3363, 0.1564, 0.9622], ["O", 0.2957, 0.2284, 0.8314], ["Hf", 0.4248, 0.7098, 0.8291], ["O", 0.3092, 0.0322, 0.7782], ["Sr", 0.8567, 0.1516, 0.7069], ["O", 0.0578, 0.3159, 0.8726], ["Hf", 0.6508, 0.0057, 0.9413], ["O", 0.7378, 0.1482, 0.8769], ["O", 0.0225, 0.4035, 0.7069], ["O", 0.2969, 0.7931, 0.7434], ["Hf", 0.5669, 0.146, 0.8906], ["O", 0.9647, 0.2849, 0.9213], ["Hf", 0.3423, 0.9962, 0.9407], ["Sr", 0.1287, 0.3358, 0.8262], ["O", 0.0069, 0.5788, 0.8732], ["O", 0.7339, 0.6415, 0.9055], ["O", 0.1847, 0.8334, 0.5751], ["Hf", 0.8601, 0.0278, 0.5905], ["O", 0.3155, 0.9873, 0.6874], ["O", 0.9007, 0.4913, 0.918], ["O", 0.3919, 0.1396, 0.9121], ["O", 0.2599, 0.4948, 0.6274], ["Hf", 0.8113, 0.4383, 0.7934], ["Sr", 0.9104, 0.8512, 0.9325], ["Sr", 0.1473, 0.2173, 0.9431], ["O", 0.4882, 0.8939, 0.8097], ["Hf", 0.0209, 0.6527, 0.8352], ["O", 0.333, 0.6623, 0.5756], ["Sr", 0.3527, 0.2641, 0.7874], ["Sr", 0.506, 0.6829, 0.604], ["O", 0.6897, 0.0835, 0.6711], ["Sr", 0.6193, 0.2713, 0.6569], ["O", 0.9052, 0.4478, 0.7599], ["O", 0.5016, 0.087, 0.6208], ["O", 0.1425, 0.3276, 0.5751], ["O", 0.7677, 0.0943, 0.6187]]}, "definitions": "The barrier for holes is the channel's valence edge less the insulator's, and that for electrons is the insulator's conduction edge less the channel's. By our own rule, the glass's valence edge passes over one filled level for every 20 anions, which in oxides usually puts it 0.2 to 0.7 eV under the highest, and with nitrogen can put it further. Its conduction edge passes over up to as many empty levels that are spread over fewer than ten atoms.", "run_times": ["r²SCAN and HSE06 on the channel's crystal (4 atoms): 11 s on 16 vCPUs (Intel Xeon).", "melt, quench and vibrations of the glass with PET-MAD, 6 runs (101 atoms): 1,459 to 1,551 s each on 4 vCPUs (AMD EPYC).", "r²SCAN relaxation of the glass in the DFT code, 6 runs (101 atoms): 190 to 636 s each on 16 vCPUs (AMD EPYC, Intel Xeon).", "levels of the glass in the DFT code, once with HSE06 and twice with dielectric-dependent PBE0, 6 runs (101 atoms): 449 to 887 s each on 16 vCPUs (AMD EPYC, Intel Xeon).", "melt and quench of the insulator on the channel with PET-MAD, 10 runs (285 atoms): 770 to 1,426 s each on 16 vCPUs (AMD EPYC, Intel Xeon).", "r²SCAN relaxation of the stack in the DFT code, 10 runs (375 atoms): 594 to 1,557 s each on 16 vCPUs (AMD EPYC, Intel Xeon)."]}